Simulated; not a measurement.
{"formula": "NiPtCuGa", "space_group": "F-43m", "property": "magnetic ground state among collinear orders", "method": {"name": "r²SCAN", "program": "dft", "known_error": "On metals of V to Ni other than oxides and halides in our tests, it told rightly whether a magnet has a net moment or is an antiferromagnet in 82 of 96, made strong magnets' net moments 14% too large on average, and gave moments to 13 of 22 that have no magnetic order. Its competing phases and elements may have used any of our builds. Put on one zero, their energies agreed within 0.13 meV per atom in nine of ten, but about one magnetic run in fifty ended in another state."}, "notes": ["The moments are spins alone, and a site's is that within a sphere whose radius is about 0.4 of its atom's shortest bond.", "The values with spin–orbit coupling rest on a further run, with no atom moved and the spins started along c. All the others leave it out.", "Moments that are too large can reverse the polarisation's sign, as they do in iron.", "In our tests r²SCAN made most magnetic metals' net moments too large, a few by over half. A weak moment can be several times too large, and even a large one may not be real."], "caution": "Some of these results are doubtful; see the notes after them.", "values": {"magnetic_order": "ferromagnetic", "kind_of_order_is_decided_in_this_method": false, "net_moment_μB_per_formula_unit": 0.14, "magnetisation_T": 0.032, "site_moments_μB": {"Ni": 0.13}, "spin_polarisation_at_fermi_level_percent": -11, "with_spin_orbit": {"sizes_of_spin_moments_μB": {"Ni": 0.25}, "net_spin_moment_μB_per_formula_unit": 0.28}, "without_it_on_the_same_k_points": {"sizes_of_spin_moments_μB": {"Ni": 0.26}, "net_spin_moment_μB_per_formula_unit": 0.3}, "list_of_orders": [{"order": "parallel spins (0.3 μB on Ni)", "energy_meV_per_magnetic_atom": 0}, {"order": "no moments", "energy_meV_per_magnetic_atom": 2.3}]}, "structure": {"cell": {"a": 5.89}, "sites": [["Ni", "4a", 0, 0, 0], ["Pt", "4b", 0.5, 0.5, 0.5], ["Cu", "4c", 0.25, 0.25, 0.25], ["Ga", "4d", 0.75, 0.75, 0.75]], "relaxed_in": "r²SCAN", "starting_structure": "a calculated one from the Open Quantum Materials Database"}, "ground_state": {"method": "r²SCAN", "program": "dft", "energy_above_hull_meV_per_atom": 36}, "notes_on_the_results": {"notes": ["By their coarse meshes of k-points, the list's energies can be several meV off.", "The polarisation is averaged over about 0.1 eV, and is negative since it favours the minority spin.", "In a separate calculation of its elastic constants at 0 K, a strain lowered the structure's energy, so it came out mechanically unstable. These values are for it undistorted.", "Another structure of this formula, one from Alexandria in space group Pmmm, lies 36 meV per atom below the crystal.", "The magnetic order is undecided, since the lowest states are too close to rank with confidence. The values are for one of them. DFT often gives a metal weak moments that the real one lacks, so this one's may not be real.", "This is the lowest state found from four collinear starts. The list's distances and energies, per Ni, are from rougher runs with fewer k-points, on the structure relaxed from parallel spins. With the two compared states relaxed and with the full k-points, the best other state lies 0.4 meV per Ni higher.", "Its states at the Fermi level have no value with spin–orbit coupling, since the ground state and the further runs with it and without it don't all have the same net moment, which may or may not be the coupling's doing."]}}